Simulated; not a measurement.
{"formula": "CsRbZrO3", "space_group": "C2/c", "property": "effective masses", "method": {"name": "r²SCAN without spin–orbit coupling or phonons, as the bare bands' conductivity masses, averaged over each edge's carriers at 300 K", "program": "The DFT code and BoltzTraP2 26.3.1", "known_error": "We have no test on bands as narrow as its holes', whose masses depend strongly on the functional, and whose real carriers often hop as small polarons, while in our tests the electrons' masses of 12 semiconductors were 8% off HSE06's."}, "notes": ["A carrier's mass is the harmonic mean over directions.", "The distance to the next band is the least at one k-point, among the states within 0.1 eV of the edge.", "The remaining notes are on the crystal's structure and ground state.", "The gap in r²SCAN is typically 20 to 30% too narrow, by our tests."], "structure": {"cell": {"a": 6.682, "b": 12.991, "c": 5.969, "beta": 96.25}, "sites": [["Cs", "4e", 0, 0.2511, 0.25], ["Rb", "4e", 0, 0.5865, 0.25], ["Zr", "4e", 0, 0.9506, 0.25], ["O", "4e", 0, 0.802, 0.25], ["O", "8f", 0.1946, 0.0196, 0.4977]], "relaxed_in": "r²SCAN", "starting_structure": "a calculated one from the Alexandria database"}, "values": {"electron_mass_mₑ": 0.47, "electron_masses_by_direction_mₑ": {"along b": 0.42, "at 8° from a": 0.47, "at 8° from the normal to the ab plane": 0.52}, "electron_density_of_states_mass_mₑ": 0.46, "effective_density_of_conduction_states_at_300_K_per_cm3": 7.9e+18, "conduction_bottom_at": "Γ", "distance_to_the_next_conduction_band_eV": 1.04, "hole_mass_mₑ": 3.4, "hole_masses_by_direction_mₑ": {"at 15° from [10−1]": 1.4, "at 8° from [101]": 6.5, "along b": 32}, "hole_density_of_states_mass_mₑ": 4.9, "effective_density_of_valence_states_at_300_K_per_cm3": 2.7e+20, "valence_top_at": "Γ", "distance_to_the_next_valence_band_eV": 0.1}, "ground_state": {"method": "r²SCAN", "program": "dft", "energy_above_hull_meV_per_atom": 11, "magnetic_order": "none"}, "run_times": {"this_property": ["r²SCAN single point with band energies, 5 runs (12 atoms, 36 k-points): from 11 s (bands at 76 k-points) to 21 s (bands at 320 k-points) on 16 vCPUs (Intel Xeon), summing to 72 s.", "BoltzTraP2, band interpolation and Boltzmann transport (12 atoms, 7 bands, 389 irreducible k-points): 8 s on 4 vCPUs (AMD EPYC).", "Together these used 20 vCPU-minutes."]}}